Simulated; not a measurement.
{"material": "Fm-3m SrF₂(111) on Fm-3m TiN(100)", "what": "A dielectric film's permittivity, and the inverse capacitance of its ideal interface, calculated in r²SCAN+rVV10", "check_against_measurements": "The interface capacitance from this method failed its check against measurements, so it is only an ideal, abrupt interface's and shouldn't be taken for a real device's. On six measured capacitors it did worse than guessing, being about 60 m²/F too low for two of amorphous Al₂O₃, for which sapphire stood in, and from 7 too low to 9 too high for the others. The permittivities were far better than guessing, but also missed the bars that were set beforehand: the static one through a few crystals with soft modes, and the electronic one narrowly.", "cell": {"method": "Both lattices are from r²SCAN+rVV10 in VASP, and the electrode is strained to fit the film. This is the pair's smallest fit, whose faces needn't be those that would grow. The learned potential PET-MAD, with D3's dispersion, relaxed 32 placings and chose the endings and how the two lie. r²SCAN+rVV10 in our DFT code then relaxed the stack to 0.01 eV/Å, within any symmetry that it nearly had, and with the electrode's last 3 Å held where that potential left it. The DFT runs have no spin. It wasn't searched for unstable modes, and nothing tests whether the two would react.", "film": {"bulk_lattice_lengths_A": [5.774, 5.774, 5.774], "atoms": 63, "thickness_between_outer_atoms_A": 21.7, "plane_at_the_interface_before_relaxing": "3 F"}, "electrode": {"bulk_lattice_lengths_A": [4.233, 4.233, 4.233], "atoms": 50, "thickness_between_outer_atoms_A": 8.7, "plane_at_the_interface_before_relaxing": "5 Ti and 5 N", "strain_in_the_plane": "+0.2% and −3.5%"}, "shortest_distance_across": "2.26 Å, from the electrode's Ti to the film's F"}, "definitions": "The permittivity is along the film's normal. For a film of thickness t, 1/C per area is t/(ε ε₀) plus this one interface's inverse capacitance, and a capacitor's other interface adds its own. t counts from where the film would begin if all its atoms had the density of its middle, and each Å by which that plane is moved into the film adds 11.29/ε m²/F. A negative value only means that the film acts thinner than t. The added oxide thickness is the same quantity in Å of SiO₂. The electrode's imperfect screening is included. A small part of that, the Fermi level's rise within its bands, was worked out from its levels outside the program. Here t counts from 1.37 Å above the electrode's highest atom. Our DFT code's own output counts t from the input's dielectric_boundary, midway between the two sides, and lacks that small part, so it prints another value.", "with_relaxed_ions": {"method": "r²SCAN+rVV10, on 7×3 k-points with 0.15 eV of Gaussian smearing. A charged sheet over the film draws in 3×10¹² electrons per cm², and the values come from a straight line through the potential's change in the film. The ions relax in its field, at 0 K, with the film free along its normal and in shear but clamped in its plane. Constant forces cancel those that the first relaxation left.", "program": "Our DFT code (PAW, 500 eV)", "known_error": "The permittivity was a median of 4% from measurements at room temperature, on 39 crystals, but four of the five measured above 30 came out 18 to 110% too high. The inverse capacitance failed its check, and in trials on about 40 stacks a thicker film, a tighter relaxation or an electrode's finer k-mesh moved it by up to 0.8 m²/F, but for one that then fell into another structure.", "errors_from_the_lines_bend_and_any_leak_alone": {"permittivity": 0.003, "inverse_capacitance_m2_per_F": 0.009}, "static_permittivity": 6.39, "inverse_interface_capacitance_m2_per_F": -0.5, "added_oxide_thickness_A": -0.2}, "with_frozen_ions": {"method": "r²SCAN+rVV10, on 7×3 k-points with 0.15 eV of Gaussian smearing. A charged sheet over the film draws in 3×10¹² electrons per cm², and the values come from a straight line through the potential's change in the film. The ions are frozen.", "program": "Our DFT code (PAW, 500 eV)", "known_error": "The permittivity was 5% too high on average, against 36 measured crystals. This inverse capacitance wasn't compared with measurements. A k-mesh twice as fine moved it by up to 0.3 m²/F on ten electrodes. VASP repeated it within 0.5 on five of the six stacks that had a value in both codes.", "errors_from_the_lines_bend_and_any_leak_alone": {"permittivity": 0.0006, "inverse_capacitance_m2_per_F": 0.02}, "electronic_permittivity": 2.18, "inverse_interface_capacitance_m2_per_F": 2.8, "added_oxide_thickness_A": 1.0}, "bulk_crystal": {"method": "The dielectric response of the film's bulk crystal in r²SCAN+rVV10, along the film's normal, at 0 K and in a fixed cell", "program": "our DFT code", "known_error": "Against measurements, the electronic value was 5% too high on average (41 crystals). The static one was a median of 5% off (43), but up to 60% too high where a mode is soft, and over three times too high in rutile.", "pressure_at_this_lattice_GPa": -0.4, "static_permittivity": 6.49, "electronic_permittivity": 2.18}, "structure": {"about": "As relaxed above. The first 63 atoms are the film's.", "cell_in_the_plane_A": [[4.083, 0.0], [-2.041, 10.607]], "symbols": "F Sr F F Sr F F Sr F F Sr F F Sr F F Sr F F Sr F F Sr F F Sr F F Sr F F Sr F F Sr F F Sr F F Sr F F Sr F F Sr F F Sr F F Sr F F Sr F F Sr F F Sr F Ti N Ti N Ti N Ti N Ti N Ti N Ti N Ti N Ti N Ti N Ti N Ti N Ti N Ti N Ti N Ti N Ti N Ti N Ti N Ti N Ti N Ti N Ti N Ti N Ti N", "positions_A": "0.01 1.96 38.49; -2.03 10.21 37.69; 2.05 0.78 36.85; 0.01 -0.39 35.22; 2.05 0.78 34.38; 0.01 1.96 33.55; 2.05 0.78 31.88; 0.01 1.96 31.05; 0.01 -0.39 30.22; 0.01 1.96 28.56; 0.01 -0.39 27.73; 2.05 0.78 26.90; 0.01 -0.39 25.23; 2.05 0.79 24.40; 0.01 1.96 23.57; 2.05 0.78 21.90; 0.01 1.97 21.07; 2.05 10.21 20.22; 0.01 2.10 18.60; 0.01 -0.43 17.78; 2.05 0.78 17.37; 2.05 5.50 38.49; 2.05 3.14 37.69; 0.01 4.32 36.85; 2.05 3.14 35.22; 0.01 4.32 34.38; 2.05 5.50 33.55; 0.01 4.32 31.88; 2.05 5.50 31.05; 2.05 3.14 30.22; 2.05 5.50 28.56; 2.05 3.14 27.73; 0.01 4.32 26.90; 2.05 3.14 25.24; 0.01 4.32 24.41; 2.05 5.50 23.59; 0.01 4.32 21.93; 2.05 5.50 21.11; 2.05 3.15 20.27; 2.05 5.47 18.64; 2.05 3.18 17.79; 0.01 4.47 16.81; 0.01 9.03 38.49; 0.01 6.68 37.69; 2.05 7.86 36.85; 0.01 6.68 35.22; 2.05 7.86 34.38; 0.01 9.03 33.55; 2.05 7.86 31.88; 0.01 9.04 31.05; 0.01 6.68 30.22; 0.01 9.04 28.56; 0.01 6.68 27.73; 2.05 7.86 26.90; 0.01 6.68 25.24; 2.05 7.86 24.41; 0.01 9.03 23.57; 2.05 7.87 21.91; 0.01 9.03 21.08; 0.01 6.67 20.27; 0.01 8.95 18.57; 0.01 6.65 17.76; 2.05 7.60 16.85; 0.01 0.72 6.20; 2.05 0.72 6.00; 2.05 0.72 8.22; 0.01 0.72 8.21; 0.01 0.72 10.31; 2.05 0.72 10.31; 2.05 0.71 12.41; 0.01 0.72 12.41; 0.01 0.74 14.39; 2.05 0.73 14.55; 0.01 4.96 6.20; 2.05 4.97 6.00; 2.05 4.96 8.22; 0.01 4.96 8.21; 0.01 4.97 10.33; 2.05 4.97 10.35; 2.05 5.00 12.51; 0.01 4.97 12.50; 0.01 4.89 14.60; 2.05 4.93 14.68; 2.05 2.84 6.20; 0.01 2.84 6.00; 0.01 2.84 8.22; 2.05 2.84 8.21; 2.05 2.85 10.32; 0.01 2.85 10.32; 0.01 2.88 12.43; 2.05 2.85 12.41; 2.05 2.80 14.39; 0.01 2.80 14.61; 0.01 9.21 6.20; 2.05 9.21 6.00; 2.05 9.21 8.22; 0.01 9.21 8.21; 0.01 9.20 10.33; 2.05 9.20 10.34; 2.05 9.17 12.46; 0.01 9.20 12.45; 0.01 9.25 14.45; 2.05 9.27 14.67; 2.05 7.08 6.20; 0.01 7.09 6.00; 0.01 7.09 8.22; 2.05 7.08 8.21; 2.05 7.08 10.34; 0.01 7.08 10.36; 0.01 7.06 12.54; 2.05 7.08 12.51; 2.05 7.13 14.62; 0.01 7.10 14.73"}, "run_times": ["structure search with the learned potential PET-MAD and D3 (113 atoms): 136 s on 16 vCPUs (AMD EPYC).", "r²SCAN+rVV10 relaxation of the stack in our DFT code (113 atoms): 515 s on 16 vCPUs (AMD EPYC).", "r²SCAN+rVV10 gating of the stack with frozen ions in our DFT code (113 atoms): 968 s on 16 vCPUs (AMD EPYC).", "r²SCAN+rVV10 gating of the stack with relaxed ions in our DFT code (113 atoms): 1,685 s on 32 vCPUs (AMD EPYC).", "r²SCAN+rVV10 dielectric response of the bulk crystal in our DFT code (3 atoms): 11 s on 16 vCPUs (AMD EPYC)."]}